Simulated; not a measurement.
{"material": "amorphous SiO₂/largely crystalline HfO₂ with an oxide layer of 50% La and 50% W, at 10.9×10¹⁴ cations/cm²", "family": "thinner and thicker dipole layers between amorphous silica and largely crystalline hafnia", "design": {"dopant": "W", "codopant": "La", "share": 50, "cations": 12}, "added_cations_1e14_per_cm2": {"La": 5.44, "W": 5.44}, "method": "Learned potentials made this structure. NEP89 quenched the two films, and PET-MAD relaxed them, and then, with every mass set to 25 u, melted the middle of the stack at 5000 K, held it at 3200 K for 4.5 ps, cooled it to 1400 K in 9 ps and then to 100 K, and relaxed it. r²SCAN at 500 eV (PAW, Γ point, dipole correction) then relaxed it for up to 12 steps, towards 0.12 eV/Å. Atoms tagged 0 stayed where the potentials put them, and those tagged 2 moved as one body. The undoped stacks' and crystalline oxides' values were calculated beforehand in the DFT code, with the same PAW files. A threshold shift is the vacuum step of a blank, which is the same stack with a layer of HfO₂, less this stack's. The blank's layer has as many cations as this one. What HSE06 adds to the blank is taken from a blank with eight. No cell was tested for whether bonds still join the silica to the hafnia.", "check_against_measurements": "At this dose the method failed its check. With La, Al and Y, mean shifts from the blank were 0.37 V off, where predicting no shift gives 0.29, though the three came out in the measured order. From the stack with no layer, which wasn't the check's zero, they were 0.20 V off. The measured values were interpolated or scaled from other doses, and the other elements and quantities are unchecked at this one. Measured with La alone, in other stacks: −55 mV for each 10¹⁴/cm² (Suarez-Segovia et al., IEEE Electron Device Letters), and −0.35 V from a cap of unknown dose (Sato et al., VLSI Symposium 2008). No measured shift was compared for W.", "limits": "There is no silicon channel, gate metal or fixed charge, and the layer was put at the interface by hand. The potentials have no explicit long-range electrostatics. PET-MAD's energies favour large dipoles more than r²SCAN's do, so it probably exaggerates differences between layers. The slab's free faces can set its gap. The melt's height is fixed by an assumed volume for each oxide, which the added thickness mostly repeats.", "note": "This is one small glass. Its step scatters from glass to glass by 0.6 to 1.2 V, depending on the layer, so only the mean of many is a prediction. A state's shares are as the DFT code divides it among the atoms, and another division would give other shares.", "zero_of_the_shifts": "The blank only adds HfO₂ to HfO₂, which should shift nothing, yet its vacuum step lies 0.41 ± 0.05 V from that of the stack with no layer, for an unknown cause. So the zero of these shifts is unsure by about that much, and those from the blank were mostly more negative than the measured ones.", "threshold_shift_of_all_cells_V": {"mean": -0.725, "standard_error": 0.071, "cells": 125, "mean_from_the_stack_with_no_layer": -0.318}, "r2SCAN": {"vacuum_step_hafnia_less_silica_eV": -0.246, "slab_gap_eV": 2.261, "highest_filled_state_shares": {"Si": 0.0, "O": 0.93, "Hf": 0.04, "La": 0.02, "W": 0.0}, "lowest_empty_state_shares": {"Si": 0.0, "O": 0.41, "Hf": 0.01, "La": 0.02, "W": 0.55}, "threshold_shift_V": -1.337, "largest_force_left_eV_per_angstrom": 0.106, "dopants": {"La": {"effective_coordination_number": 5.45, "oxygen_bond_angstrom": 2.42, "share_of_its_oxygens_on_Si": 0.1, "share_of_its_oxygens_on_Hf": 0.37}, "W": {"effective_coordination_number": 4.19, "oxygen_bond_angstrom": 1.8, "share_of_its_oxygens_on_Si": 0.08, "share_of_its_oxygens_on_Hf": 0.16}}, "Si_O_Si_bridges": 46, "oxygens_on_one_Si": 4, "O_O_bonds": 0}, "structure_from_the_learned_potentials": {"cell_angstrom": [10.5, 10.5, 32.0], "elements": "Si Si O O O O O Si O O Si O O O Si O O O Si O O Si Si O O O O Si O O O O Si O Si O Si O Si O O O O O Si O Si Si Si O O Si Si O O O O O O Si O O O O O Si O Si Si O Si O O O O Hf O Hf Hf Hf O O O O O O Hf Hf Hf O O O Hf Hf Hf O O O O O Hf O O O O Hf Hf O O Hf O Hf O O O Hf Hf O O O Hf Hf O O Hf O Hf Hf O Hf O Hf O O O O O O O O O O O O O O La O O La W O La W O O W O O O O O O O O O W O La O O W O La O La O O W O O O O", "tags": "000111010100000011001001000110110001111011011111100000000101101100010110222122122112112112122112112122221111222212121212121111222122111111112222111111111111111111111111111111111111111", "positions_angstrom": [[7.484, 8.54, 6.207], [7.099, 0.85, 6.195], [1.597, 6.34, 5.864], [1.124, 1.257, 16.738], [5.214, 4.563, 12.113], [5.963, 8.599, 13.164], [4.735, 9.194, 8.873], [1.653, 9.496, 11.522], [6.748, 2.186, 5.329], [9.187, 1.538, 10.999], [2.865, 2.581, 6.332], [6.34, 3.605, 7.439], [8.898, 7.745, 6.253], [1.711, 3.65, 5.895], [1.023, 4.974, 6.506], [5.766, 0.5, 7.095], [2.866, 5.698, 12.184], [7.721, 4.51, 12.439], [5.43, 6.338, 5.97], [4.28, 2.982, 5.692], [6.551, 2.603, 10.991], [6.027, 9.98, 8.345], [9.657, 0.68, 8.025], [7.242, 0.167, 13.891], [5.428, 6.012, 7.586], [2.886, 7.628, 7.821], [1.308, 4.886, 8.108], [3.648, 4.38, 11.754], [1.162, 6.476, 10.42], [9.919, 5.189, 6.314], [6.61, 0.4, 9.538], [0.348, 6.074, 12.924], [6.574, 5.019, 8.222], [10.076, 2.051, 8.82], [5.82, 3.424, 5.898], [1.803, 2.115, 10.185], [6.718, 9.903, 12.558], [3.074, 2.971, 12.421], [1.523, 6.618, 12.019], [6.456, 7.503, 5.541], [4.307, 1.582, 10.001], [10.169, 4.332, 10.018], [7.07, 8.876, 7.755], [1.819, 8.17, 12.414], [5.768, 1.276, 10.599], [6.585, 4.894, 9.841], [6.619, 4.191, 11.321], [1.906, 2.001, 11.864], [9.214, 10.414, 10.769], [3.097, 2.569, 7.931], [2.08, 8.963, 5.735], [1.762, 10.338, 6.566], [2.645, 7.499, 6.217], [8.332, 1.097, 7.215], [2.472, 10.2, 8.009], [7.482, 9.965, 5.395], [10.321, 6.966, 8.265], [2.511, 9.083, 10.215], [4.007, 6.961, 5.527], [0.438, 5.668, 9.244], [2.147, 0.437, 12.21], [2.395, 1.121, 5.811], [9.296, 10.092, 9.176], [3.524, 4.095, 10.135], [0.201, 0.15, 6.895], [9.241, 6.435, 7.144], [7.943, 5.784, 7.835], [10.254, 2.681, 10.324], [3.154, 8.936, 8.743], [0.077, 9.764, 11.334], [3.216, 2.641, 9.485], [5.884, 4.93, 5.243], [5.599, 4.164, 24.741], [5.601, 7.665, 24.734], [8.126, 0.671, 24.935], [0.068, 7.619, 22.547], [8.123, 7.669, 24.932], [4.342, 0.664, 26.318], [5.424, 0.883, 22.68], [9.592, 4.167, 26.33], [2.872, 7.661, 24.925], [4.223, 2.497, 22.987], [1.953, 4.226, 21.311], [0.352, 0.677, 24.737], [5.292, 1.286, 18.754], [2.481, 2.098, 19.288], [4.344, 4.162, 26.324], [8.187, 2.489, 21.517], [2.473, 9.5, 21.068], [5.632, 2.416, 26.698], [3.906, 0.4, 21.451], [0.348, 4.164, 24.747], [9.592, 7.668, 26.319], [7.897, 6.109, 21.124], [0.316, 4.136, 22.577], [3.193, 2.41, 26.753], [2.526, 9.438, 19.047], [6.822, 5.904, 23.076], [0.384, 9.419, 26.681], [3.438, 7.873, 14.57], [1.76, 9.415, 25.214], [0.35, 7.663, 24.736], [2.876, 0.667, 24.928], [3.193, 9.412, 26.739], [9.216, 7.821, 20.955], [0.067, 0.659, 22.688], [5.414, 4.231, 22.514], [3.063, 6.0, 19.374], [8.442, 5.922, 26.752], [9.596, 0.668, 26.322], [5.603, 0.674, 24.739], [1.756, 2.414, 25.227], [8.05, 2.233, 19.304], [5.632, 9.415, 26.686], [3.77, 8.109, 21.782], [7.008, 5.917, 25.223], [2.882, 2.346, 21.354], [8.124, 4.168, 24.944], [6.691, 0.878, 21.018], [3.194, 5.917, 26.75], [5.416, 7.403, 22.638], [7.011, 9.419, 25.222], [1.517, 2.354, 23.051], [4.114, 5.753, 23.108], [8.006, 9.414, 21.442], [6.772, 2.425, 23.081], [4.341, 7.662, 26.313], [1.756, 5.912, 25.226], [8.445, 9.418, 26.75], [2.917, 6.108, 21.41], [0.382, 5.919, 26.698], [7.008, 2.418, 25.229], [4.546, 3.388, 20.747], [9.385, 9.378, 22.947], [6.495, 9.504, 23.003], [5.138, 5.884, 21.011], [7.112, 4.167, 21.204], [1.431, 6.016, 23.058], [1.447, 9.409, 22.967], [1.395, 7.6, 20.928], [8.444, 2.417, 26.757], [5.632, 5.916, 26.69], [0.384, 2.414, 26.701], [2.872, 4.163, 24.941], [9.599, 3.814, 17.689], [9.21, 0.109, 15.465], [1.435, 7.315, 18.386], [4.0, 4.741, 14.625], [7.345, 0.836, 17.118], [6.362, 4.645, 14.845], [7.359, 1.283, 15.337], [2.289, 5.882, 16.625], [9.844, 4.35, 13.745], [2.731, 4.383, 15.811], [5.581, 0.332, 11.899], [9.851, 10.416, 18.284], [6.976, 0.827, 19.002], [3.521, 3.295, 16.985], [0.995, 8.9, 16.468], [5.016, 9.729, 15.928], [9.495, 5.778, 22.396], [8.353, 2.671, 14.951], [1.303, 3.682, 15.003], [7.722, 5.703, 19.116], [7.988, 9.691, 11.581], [9.206, 0.661, 21.114], [8.58, 5.227, 17.449], [7.418, 9.638, 19.313], [5.114, 4.747, 19.014], [1.306, 0.746, 21.071], [9.486, 2.444, 23.048], [0.014, 10.352, 16.656], [5.821, 2.112, 15.242], [3.326, 0.731, 17.682], [9.86, 3.542, 20.828], [0.171, 2.141, 19.182], [8.579, 5.405, 15.557], [0.465, 2.775, 11.984], [5.056, 8.328, 14.832], [9.752, 6.572, 17.707], [6.743, 4.534, 17.107], [5.869, 6.927, 15.554], [6.761, 7.787, 21.183]]}, "structure_after_r2SCAN": {"cell_angstrom": [10.5, 10.5, 32.0], "elements": "Si Si O O O O O Si O O Si O O O Si O O O Si O O Si Si O O O O Si O O O O Si O Si O Si O Si O O O O O Si O Si Si Si O O Si Si O O O O O O Si O O O O O Si O Si Si O Si O O O O Hf O Hf Hf Hf O O O O O O Hf Hf Hf O O O Hf Hf Hf O O O O O Hf O O O O Hf Hf O O Hf O Hf O O O Hf Hf O O O Hf Hf O O Hf O Hf Hf O Hf O Hf O O O O O O O O O O O O O O La O O La W O La W O O W O O O O O O O O O W O La O O W O La O La O O W O O O O", "tags": "000111010100000011001001000110110001111011011111100000000101101100010110222122122112112112122112112122221111222212121212121111222122111111112222111111111111111111111111111111111111111", "positions_angstrom": [[7.484, 8.54, 6.207], [7.099, 0.85, 6.195], [1.597, 6.34, 5.864], [1.212, 0.874, 16.716], [5.257, 4.47, 12.116], [5.948, 8.46, 13.006], [4.735, 9.194, 8.873], [1.653, 9.455, 11.529], [6.748, 2.186, 5.329], [9.091, 1.484, 10.975], [2.865, 2.581, 6.332], [6.34, 3.605, 7.439], [8.898, 7.745, 6.253], [1.711, 3.65, 5.895], [1.023, 4.974, 6.506], [5.766, 0.5, 7.095], [2.956, 5.682, 12.104], [7.794, 4.43, 12.411], [5.43, 6.338, 5.97], [4.28, 2.982, 5.692], [6.648, 2.584, 10.939], [6.027, 9.98, 8.345], [9.657, 0.68, 8.025], [7.356, -0.076, 13.846], [5.428, 6.012, 7.586], [2.886, 7.628, 7.821], [1.308, 4.886, 8.108], [3.691, 4.32, 11.723], [1.133, 6.409, 10.44], [9.919, 5.189, 6.314], [6.714, 0.342, 9.518], [0.469, 5.924, 12.973], [6.574, 5.019, 8.222], [10.076, 2.051, 8.82], [5.82, 3.424, 5.898], [1.998, 1.904, 10.142], [6.757, 9.771, 12.501], [3.066, 2.929, 12.368], [1.568, 6.543, 12.027], [6.456, 7.503, 5.541], [4.485, 1.537, 9.885], [10.052, 4.328, 9.962], [7.07, 8.876, 7.755], [1.796, 8.114, 12.403], [5.89, 1.24, 10.578], [6.597, 4.893, 9.839], [6.664, 4.16, 11.311], [1.933, 1.925, 11.78], [9.21, 10.355, 10.74], [3.097, 2.569, 7.931], [2.08, 8.963, 5.735], [1.762, 10.338, 6.566], [2.645, 7.499, 6.217], [8.332, 1.097, 7.215], [2.472, 10.2, 8.009], [7.482, 9.965, 5.395], [10.321, 6.966, 8.265], [2.516, 9.051, 10.217], [4.007, 6.961, 5.527], [0.407, 5.646, 9.243], [2.136, 0.381, 12.25], [2.395, 1.121, 5.811], [9.336, 10.063, 9.145], [3.598, 4.026, 10.107], [0.201, 0.15, 6.895], [9.241, 6.435, 7.144], [7.943, 5.784, 7.835], [10.087, 2.685, 10.317], [3.154, 8.936, 8.743], [0.085, 9.753, 11.315], [3.321, 2.557, 9.472], [5.884, 4.93, 5.243], [5.717, 3.716, 24.702], [5.719, 7.217, 24.695], [8.244, 0.223, 24.896], [0.197, 7.182, 22.517], [8.241, 7.221, 24.893], [4.46, 0.216, 26.279], [5.548, 0.442, 22.644], [9.71, 3.719, 26.291], [2.99, 7.213, 24.886], [4.336, 2.042, 22.97], [2.085, 3.773, 21.283], [0.47, 0.229, 24.698], [5.43, 0.901, 18.661], [2.606, 1.671, 19.255], [4.462, 3.714, 26.285], [8.302, 2.061, 21.484], [2.593, 9.06, 21.03], [5.75, 1.968, 26.659], [4.018, -0.053, 21.436], [0.466, 3.717, 24.708], [9.71, 7.22, 26.28], [8.034, 5.646, 21.146], [0.448, 3.695, 22.546], [3.311, 1.962, 26.714], [2.655, 8.998, 19.009], [6.934, 5.458, 23.038], [0.502, 8.971, 26.642], [3.52, 7.566, 14.45], [1.878, 8.967, 25.175], [0.468, 7.215, 24.698], [2.994, 0.22, 24.889], [3.311, 8.964, 26.7], [9.344, 7.363, 20.92], [0.174, 0.215, 22.646], [5.519, 3.78, 22.494], [3.172, 5.567, 19.32], [8.56, 5.474, 26.713], [9.714, 0.22, 26.283], [5.721, 0.227, 24.7], [1.874, 1.967, 25.188], [8.176, 1.84, 19.268], [5.75, 8.968, 26.647], [3.884, 7.666, 21.744], [7.126, 5.469, 25.184], [3.003, 1.888, 21.338], [8.242, 3.72, 24.905], [6.78, 0.479, 20.953], [3.312, 5.469, 26.711], [5.526, 6.966, 22.602], [7.129, 8.971, 25.183], [1.635, 1.902, 23.012], [4.227, 5.308, 23.076], [8.128, 8.945, 21.385], [6.894, 1.974, 23.045], [4.459, 7.214, 26.274], [1.874, 5.464, 25.187], [8.563, 8.97, 26.711], [3.033, 5.673, 21.367], [0.501, 5.471, 26.659], [7.126, 1.97, 25.19], [4.677, 2.912, 20.731], [9.498, 8.931, 22.897], [6.614, 9.066, 22.946], [5.225, 5.441, 20.983], [7.21, 3.73, 21.17], [1.561, 5.581, 23.014], [1.564, 8.961, 22.92], [1.509, 7.161, 20.874], [8.562, 1.969, 26.718], [5.75, 5.468, 26.651], [0.502, 1.966, 26.662], [2.991, 3.716, 24.902], [9.731, 3.533, 17.675], [9.342, -0.251, 15.383], [1.534, 6.914, 18.366], [4.048, 4.494, 14.647], [7.514, 0.491, 17.08], [6.429, 4.362, 14.838], [7.549, 1.001, 15.322], [2.123, 5.326, 16.607], [9.905, 4.211, 13.775], [2.734, 3.943, 15.704], [5.682, 0.31, 11.882], [9.95, 10.02, 18.235], [7.104, 0.424, 18.979], [3.508, 2.8, 16.828], [1.121, 8.517, 16.43], [5.051, 9.424, 15.857], [9.626, 5.338, 22.404], [8.56, 2.378, 14.933], [1.393, 3.245, 14.745], [7.855, 5.274, 19.125], [8.005, 9.553, 11.494], [9.295, 0.226, 21.087], [8.674, 4.922, 17.452], [7.509, 9.217, 19.266], [5.223, 4.286, 19.014], [1.411, 0.306, 21.024], [9.606, 2.009, 23.006], [0.116, 9.959, 16.608], [6.013, 1.845, 15.225], [3.437, 0.304, 17.64], [9.975, 3.136, 20.801], [0.297, 1.753, 19.14], [8.655, 5.113, 15.54], [0.479, 2.719, 11.792], [5.126, 8.079, 14.697], [9.783, 6.31, 17.667], [6.814, 4.278, 17.066], [5.998, 6.697, 15.376], [6.891, 7.316, 21.156]]}, "run_times": ["melt and quench of 2 cells with the learned potential PET-MAD, 64 runs (183 atoms): 2,870 to 6,989 s each on 4 vCPUs (AMD EPYC, Intel Xeon).", "r²SCAN relaxation, 127 runs (183 atoms): 169 to 1,057 s each on 16 vCPUs (AMD EPYC, Intel Xeon).", "HSE06 single point, 3 runs (183 atoms): 567 to 1,254 s each on 16 vCPUs (AMD EPYC, Intel Xeon)."]}